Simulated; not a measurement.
{"formula": "CaTiSi2O7", "space_group": "C2", "property": "Raman spectrum", "method": {"name": "harmonic modes at Γ, from force constants, Born charges and Raman tensors by perturbation theory in r²SCAN, with Placzek's formula for a powder's areas at 532 nm and 300 K, off resonance", "program": "The DFT code, with our own scripts for the modes, their symmetries and their areas", "known_error": "In our tests on 40 insulators, half of 110 measured Raman lines were met within 1.4%, and nine in ten within 7%; the line of largest area was the one that is measured strongest in 8 of 10 crystals (whose spectra we took from memory), and no efficiency was set against a measured one."}, "notes": ["Strongest means of largest area. Widths aren't calculated, and a narrow line may stand taller.", "Only a few kinds of bond are examined in naming a mode's motion, so it may also stretch others.", "Stability away from Γ wasn't calculated.", "The remaining notes are on the crystal's structure and ground state.", "In a wide-gap oxide of Ti, V, Nb, Ta, Mo or W, the gap in r²SCAN is typically 0 to 15% below the measured edge of absorption, by our tests."], "caution": "Some of these results are doubtful; see the notes after them.", "structure": {"cell": {"a": 6.72, "b": 8.293, "c": 4.595, "beta": 100.71}, "sites": [["Ca", "2a", 0, 0, 0], ["Ti", "2a", 0, 0.602, 0], ["Si", "4c", 0.2143, 0.2764, 0.4229], ["O", "2b", 0, 0.2046, 0.5], ["O", "4c", 0.1246, 0.7859, 0.2725], ["O", "4c", 0.1714, 0.4449, 0.2384], ["O", "4c", 0.2207, 0.6378, 0.7932]], "relaxed_in": "r²SCAN", "starting_structure": "a calculated one from the Alexandria database"}, "values": {"lines_allowed_by_symmetry": 30, "strongest_line_cm-1": 949, "strongest_line_percent_of_area": 11, "strongest_line_efficiency_1e-9_per_cm_per_sr": 39, "total_efficiency_1e-9_per_cm_per_sr": 350, "lines": [{"frequency_cm-1": 67, "symmetry": "B", "area_percent_of_strongest": 46, "kinetic_energy_and_motion": "Ca 78%"}, {"frequency_cm-1": 159, "symmetry": "B", "area_percent_of_strongest": "<1", "kinetic_energy_and_motion": "O 79%"}, {"frequency_cm-1": 167, "symmetry": "A", "area_percent_of_strongest": 44, "kinetic_energy_and_motion": "O 89%; bends Si₂O₇ groups"}, {"frequency_cm-1": 197, "symmetry": "A", "area_percent_of_strongest": 38, "kinetic_energy_and_motion": "O 65%, Ca 24%"}, {"frequency_cm-1": 217, "symmetry": "B", "area_percent_of_strongest": 13, "kinetic_energy_and_motion": "O 88%; turns Si₂O₇ groups"}, {"frequency_cm-1": 231, "symmetry": "B", "area_percent_of_strongest": 8, "kinetic_energy_and_motion": "Ca 46%, O 42%"}, {"frequency_cm-1": 272, "symmetry": "B", "area_percent_of_strongest": 5, "kinetic_energy_and_motion": "Ti 47%, O 45%"}, {"frequency_cm-1": 285, "symmetry": "A", "area_percent_of_strongest": 28, "kinetic_energy_and_motion": "Ti 41%, O 40%"}, {"frequency_cm-1": 319, "symmetry": "A", "area_percent_of_strongest": 18, "kinetic_energy_and_motion": "O 70%, Ca 24%"}, {"frequency_cm-1": 327, "symmetry": "B", "area_percent_of_strongest": 86, "kinetic_energy_and_motion": "O 48%, Ti 38%"}, {"frequency_cm-1": 344, "symmetry": "A", "area_percent_of_strongest": 56, "kinetic_energy_and_motion": "O 61%, Ti 24%; stretches Ti–O"}, {"frequency_cm-1": 380, "symmetry": "B", "area_percent_of_strongest": 10, "kinetic_energy_and_motion": "O 86%; bends Si₂O₇ groups"}, {"frequency_cm-1": 388, "symmetry": "B", "area_percent_of_strongest": 17, "kinetic_energy_and_motion": "O 51%, Si 36%; bends Si₂O₇ groups"}, {"frequency_cm-1": 391, "symmetry": "A", "area_percent_of_strongest": 19, "kinetic_energy_and_motion": "O 87%; bends Si₂O₇ groups"}, {"frequency_cm-1": 413, "symmetry": "B", "area_percent_of_strongest": 27, "kinetic_energy_and_motion": "O 88%; bends Si₂O₇ groups"}, {"frequency_cm-1": 449, "symmetry": "A", "area_percent_of_strongest": 48, "kinetic_energy_and_motion": "O 92%; bends Si₂O₇ groups"}, {"frequency_cm-1": 468, "symmetry": "B", "area_percent_of_strongest": 18, "kinetic_energy_and_motion": "O 55%, Si 19%, Ca 17%"}, {"frequency_cm-1": 482, "symmetry": "A", "area_percent_of_strongest": 11, "kinetic_energy_and_motion": "O 59%, Si 37%; bends Si₂O₇ groups"}, {"frequency_cm-1": 526, "symmetry": "B", "area_percent_of_strongest": 2, "kinetic_energy_and_motion": "O 60%, Si 26%; bends Si₂O₇ groups"}, {"frequency_cm-1": 543, "symmetry": "A", "area_percent_of_strongest": 31, "kinetic_energy_and_motion": "O 52%, Si 38%; bends Si₂O₇ groups"}, {"frequency_cm-1": 561, "symmetry": "A", "area_percent_of_strongest": 96, "kinetic_energy_and_motion": "O 89%; bends Si₂O₇ groups"}, {"frequency_cm-1": 596, "symmetry": "B", "area_percent_of_strongest": 15, "kinetic_energy_and_motion": "O 66%, Si 21%; bends Si₂O₇ groups"}, {"frequency_cm-1": 676, "symmetry": "A", "area_percent_of_strongest": 3, "kinetic_energy_and_motion": "Si 56%, O 43%; stretches Si–O symmetrically"}, {"frequency_cm-1": 846, "symmetry": "B", "area_percent_of_strongest": 24, "kinetic_energy_and_motion": "O 82%, Si 17%; stretches Si–O"}, {"frequency_cm-1": 856, "symmetry": "A", "area_percent_of_strongest": 48, "kinetic_energy_and_motion": "O 63%, Si 37%; stretches Si–O antisymmetrically"}, {"frequency_cm-1": 880, "symmetry": "B", "area_percent_of_strongest": 61, "kinetic_energy_and_motion": "O 61%, Si 38%; stretches Si–O antisymmetrically"}, {"frequency_cm-1": 941, "symmetry": "B", "area_percent_of_strongest": 14, "kinetic_energy_and_motion": "O 60%, Si 40%; stretches Si–O antisymmetrically"}, {"frequency_cm-1": 949, "symmetry": "A", "area_percent_of_strongest": 100, "kinetic_energy_and_motion": "O 72%, Si 27%; stretches Si–O"}, {"frequency_cm-1": 987, "symmetry": "A", "area_percent_of_strongest": 18, "kinetic_energy_and_motion": "O 75%, Si 25%; stretches Si–O"}, {"frequency_cm-1": 996, "symmetry": "B", "area_percent_of_strongest": 10, "kinetic_energy_and_motion": "O 89%; stretches Si–O antisymmetrically"}], "optical_modes_by_where_symmetry_allows_them": {"Raman and infrared": "14A + 16B"}, "mean_electronic_permittivity": 3.63}, "ground_state": {"method": "r²SCAN", "program": "dft", "energy_above_hull_meV_per_atom": 29, "magnetic_order": "none"}, "notes_on_the_results": {"notes": ["The line at 561 cm⁻¹ is 96% as strong as the strongest, so a small error could make them change places.", "In the vibration at 949 cm⁻¹, with the largest move of an atom taken as 0.1 Å, the first-order changes of length include −0.10 to +0.14 Å for Si–O (1.60 to 1.66 Å long, and changing most at 1.63), −0.08 to +0.01 Å for Ti–O (1.93 to 2.05 Å long, and changing most at 1.93) and −0.02 to +0.04 Å for Ca–O (2.24 to 2.68 Å long, and changing most at 2.24).", "For the three strongest lines, the sites with at least 15% of the kinetic energy are: O4 (36%), O3 (29%) and Si (27%) in the A line at 949 cm⁻¹; O4 (54%) and O2 (31%) in the A line at 561 cm⁻¹; Ti (38%) and O3 (31%) in the B line at 327 cm⁻¹. An element's sites are numbered in the structure's order.", "Polar modes are given at their transverse frequencies, with only the Raman area that is scattered within about 15 cm⁻¹ of those. Their longitudinal and oblique waves scatter at other frequencies, up to 1106 cm⁻¹, and are left out of the lines, the total and the shares."]}, "run_times": {"this_property": ["r²SCAN DFPT Γ-point phonons, permittivity and Born charges with their ground state (11 atoms, 75 k-points, further k-points of its own for the field's response): 16 s on 16 vCPUs (AMD EPYC).", "r²SCAN DFPT Raman tensors and χ⁽²⁾ with their ground state (11 atoms, 36 k-points, 80-point k-mesh for the density and further k-points of its own for the field's response): 55 s on 16 vCPUs (Intel Xeon).", "Together these used 19 vCPU-minutes."]}}